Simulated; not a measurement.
{"formula": "ZnO", "space_group": "P6_3mc", "property": "the optical frequencies, with the atoms that move in each", "method": {"name": "lattice dynamics at Γ, starting from the crystal as relaxed in rev-vdW-DF2", "program": "VASP 6.6.1", "run_in": "rev-vdW-DF2", "as_run": ["VASP calculated the vibrations at Γ from displacements in rev-vdW-DF2, for the relaxed crystal."], "in_general": "The harmonic frequencies at the zone centre of the primitive cell are calculated in the ground state's own method and magnetic order, for a metal or an insulator. They leave out the longitudinal shift, anharmonicity and the rest of the zone, so they can't show that a crystal is stable. Against 15 or more crystals' measurements, r²SCAN's and HSE06's highest frequency was typically 2 or 3% off, more if soft. Our DFT code gives the force constants, or VASP the forces on displaced atoms, from which our own scripts take them. The scripts impose the crystal's symmetry and the acoustic sum rule, and find the modes."}, "notes": ["VASP calculated the vibrations at Γ from displacements in rev-vdW-DF2, for the relaxed crystal."], "structure": {"cell": {"a": 3.255, "c": 5.263}, "sites": [["Zn", "2b", "1/3", "2/3", 0], ["O", "2b", "1/3", "2/3", 0.3785]], "relaxed_in": "rev-vdW-DF2", "starting_structure": "a measured one from the Crystallography Open Database"}, "values": {"lowest_optical_vibration_at_Γ_in_cm⁻¹": 89, "highest_vibration_at_Γ_without_the_longitudinal_shift_in_cm⁻¹": 522}, "notes_on_the_results": {"notes": ["Optical vibrations at Γ in cm⁻¹, each with the element that has the largest share of its kinetic energy: 89 (×2, 86% Zn), 251 (99% Zn), 361 (80% O), 380 (×2, 80% O), 411 (×2, 86% O), 522 (99% O). In a polar crystal these are the transverse frequencies.", "Each element's frequency in cm⁻¹, if one of its atoms moved in every primitive cell, all in step, with the other atoms held, as a root mean square over sites and directions: Zn 187 and O 387. That leaves out the forces between an atom and its own copies, the nearest 3.3 Å away, so an atom that moved alone could be far faster. The root mean square of all the frequencies at Γ, with the three acoustic ones as zero, is 304 cm⁻¹."]}, "run_times": {"this_calculation": ["VASP, rev-vdW-DF2 forces in one displaced cell for Γ phonons, 4 runs (4 atoms, 1,008 k-points): 79 s to 3.1 min each on 16 vCPUs, summing to 7.2 min."]}}